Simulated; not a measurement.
{"formula": "Au6GaAl2", "space_group": "C2/c", "property": "Bader charges", "method": {"name": "r²SCAN, with Bader's analysis of the density", "program": "our DFT code", "known_error": "In our tests on over 100 crystals, our DFT code's and VASP's mean charges of an element differed by 0.01 e in the median, and by about 0.3 e at most, in perchlorates, where our DFT code's match a calculation with all the electrons."}, "notes": ["Sites are numbered by element in the order of the structure's list, and are given only where an element's atoms differ by 0.05 e or more.", "A Bader charge is not an oxidation state: in a salt it's usually smaller, and in an alloy it also counts how the atoms share the space.", "Our own script averages the atoms' charges, and gives any maximum of the density on a bond between two like atoms of a non-metal or metalloid to those atoms.", "Electrons between the atoms, as in an electride, count as an atom's unless the density has a maximum there.", "The values leave out spin–orbit coupling."], "values": {"mean_charges_e": {"Au": -0.77, "Ga": 0.73, "Al": 1.95}, "charges_of_unlike_sites_e": {"Au1": -0.78, "Au2": -0.56, "Au3": -0.97}, "mean_basin_volumes_Å3": {"Au": 21.9, "Ga": 12.8, "Al": 6.6}}, "structure": {"cell": {"a": 16.456, "b": 8.973, "c": 4.383, "beta": 103.35}, "sites": [["Au", "8f", 0.0743, 0.1022, 0.0165], ["Au", "8f", 0.0958, 0.3917, 0.3127], ["Au", "8f", 0.2368, 0.393, 0.8504], ["Ga", "4e", 0, 0.6558, 0.25], ["Al", "8f", 0.1688, 0.149, 0.5786]], "relaxed_in": "r²SCAN", "starting_structure": "a calculated one from the Alexandria database"}, "ground_state": {"method": "r²SCAN", "program": "our DFT code", "energy_above_hull_meV_per_atom": 37, "magnetic_order": "none"}, "run_times": {"this_property": ["Our DFT code, r²SCAN single point with Bader charges (18 atoms, 288 k-points): 14 s on 16 vCPUs (AMD EPYC)."]}}